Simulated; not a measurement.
{"formula": "CsBr", "space_group": "Pm-3m", "property": "the elastic constants, and the bulk, shear and Young's moduli", "method": {"name": "small strains, starting from the crystal as relaxed in r²SCAN", "program": "our DFT code", "run_in": "r²SCAN", "as_run": ["Our DFT code strained the relaxed crystal, in r²SCAN."], "in_general": "The cell is strained slightly along each independent direction, its atoms are relaxed, and the elastic constants are read from the stresses, in the ground state's own method and magnetic order. The moduli are Hill's means for a dense polycrystal at 0 K. They say how a perfect crystal gives at first, and nothing of when it yields or breaks. Our DFT code, VASP or ABINIT gives the forces and stresses, and our own scripts fit the constants to them. Outside our DFT code they also relax the atoms, and they correct VASP's stress for its cutoff."}, "notes": ["Our DFT code strained the relaxed crystal, in r²SCAN."], "values": {"bulk_modulus_in_GPa": 15, "shear_modulus_in_GPa": 9, "Young's_modulus_in_GPa": 23}, "structure": {"cell": {"a": 4.324}, "sites": [["Cs", "1a", 0, 0, 0], ["Br", "1b", 0.5, 0.5, 0.5]], "relaxed_in": "r²SCAN", "starting_structure": "a measured one from the Crystallography Open Database"}, "notes_on_the_results": {"notes": ["Elastic constants in GPa (atoms relaxed under strains of about 1%): C₁₁ = 30.5, C₁₂ = 7.9, C₄₄ = 8.1.", "A polycrystal, by Hill's mean: bulk modulus 15.4 GPa, shear modulus 9.2 GPa, Young's modulus 23.1 GPa, Poisson's ratio 0.25."]}, "run_times": {"this_calculation": ["Our DFT code, r²SCAN relaxation in a fixed cell for the elastic constants, 2 runs (2 atoms, 256 k-points, 1 step): 2 s each on 4 vCPUs (Intel Xeon)."]}}